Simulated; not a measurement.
{"formula": "C19H14Cl2O2", "space_group": "P-1", "property": "effective masses", "method": {"name": "r²SCAN+rVV10 without spin–orbit coupling or phonons, as the bare bands' conductivity masses, averaged over each edge's carriers at 300 K", "program": "The DFT code and BoltzTraP2 26.3.1"}, "notes": ["A carrier's mass is the harmonic mean over directions.", "The distance to the next band is the least at one k-point, among the states within 0.1 eV of the edge.", "A density-of-states mass gives the effective density of states at 300 K, and can lie under the conductivity mass where a band isn't parabolic.", "Values are capped at 50 mₑ. A heavier mass is only rough, and the interpolation's noise can make it far too light.", "Coordinates of k are in the reciprocal axes of the conventional cell.", "The remaining notes are on the crystal's structure and ground state.", "In a crystal of molecules, the gap in r²SCAN+rVV10 was typically 35 to 45% narrower than by G₀W₀ in our tests."], "structure": {"cell": {"a": 8.306, "b": 9.639, "c": 11.099, "alpha": 86.39, "beta": 71.69, "gamma": 65.38}, "sites": [["C", "2i", 0.0042, 0.1378, 0.1086], ["C", "2i", 0.079, 0.0078, 0.1701], ["C", "2i", 0.1057, 0.1536, 0.9865], ["C", "2i", 0.1322, 0.6001, 0.018], ["C", "2i", 0.1607, 0.478, 0.1029], ["C", "2i", 0.1554, 0.1334, 0.5391], ["C", "2i", 0.1787, 0.3755, 0.1724], ["C", "2i", 0.2102, 0.1585, 0.6385], ["C", "2i", 0.2194, 0.9875, 0.4841], ["C", "2i", 0.2532, 0.8946, 0.1076], ["C", "2i", 0.2834, 0.0395, 0.9234], ["C", "2i", 0.3178, 0.5178, 0.6848], ["C", "2i", 0.3301, 0.0365, 0.6863], ["C", "2i", 0.3394, 0.8641, 0.5306], ["C", "2i", 0.3554, 0.9095, 0.9855], ["C", "2i", 0.3935, 0.8882, 0.6314], ["C", "2i", 0.3936, 0.0622, 0.7929], ["C", "2i", 0.4179, 0.3793, 0.3708], ["C", "2i", 0.4394, 0.5624, 0.6576], ["H", "2i", 0.0005, 0.9952, 0.2651], ["H", "2i", 0.1325, 0.7747, 0.842], ["H", "2i", 0.1327, 0.5594, 0.928], ["H", "2i", 0.1558, 0.2731, 0.6818], ["H", "2i", 0.1768, 0.9685, 0.4062], ["H", "2i", 0.1947, 0.2854, 0.2347], ["H", "2i", 0.2436, 0.6397, -0.0028], ["H", "2i", 0.207, 0.4818, 0.7116], ["H", "2i", 0.3102, 0.4474, 0.3284], ["H", "2i", 0.3513, 0.3858, 0.4739], ["H", "2i", 0.3876, 0.7506, 0.4871], ["H", "2i", 0.3837, 0.1788, 0.7923], ["H", "2i", 0.4594, 0.0153, 0.2254], ["H", "2i", 0.4924, 0.8201, 0.9392], ["O", "2i", 0.0451, 0.2782, 0.9202], ["O", "2i", 0.4896, 0.2264, 0.3169], ["Cl", "2i", 0.0009, 0.2889, 0.4839], ["Cl", "2i", 0.3472, 0.7305, 0.1841]], "relaxed_in": "r²SCAN+rVV10", "starting_structure": "a measured one from the Crystallography Open Database"}, "values": {"electron_mass_mₑ": 14, "electron_masses_by_direction_mₑ": {"at 4° from a": 7.6, "at 12° from the normal to the ab plane": 14, "at 16° from the normal to the ac plane": "over 50"}, "electron_density_of_states_mass_mₑ": 9.3, "effective_density_of_conduction_states_at_300_K_per_cm3": 7.2e+20, "conduction_bottom_at": "zone-boundary point k = (0, 0.5, 0)", "distance_to_the_next_conduction_band_eV": 0.01, "hole_mass_mₑ": 14, "hole_masses_by_direction_mₑ": {"at 5° from b": 7.6, "at 21° from the normal to the bc plane": 14, "at 2° from the normal to the ab plane": "over 50"}, "hole_density_of_states_mass_mₑ": 8.7, "effective_density_of_valence_states_at_300_K_per_cm3": 6.5e+20, "valence_top_at": "Γ", "distance_to_the_next_valence_band_eV": 0.01}, "ground_state": {"method": "r²SCAN+rVV10", "program": "dft", "energy_above_hull_meV_per_atom": 346, "magnetic_order": "none"}, "notes_on_the_results": {"notes": ["Electrons, whose edge lies at the zone-boundary point k = (0, 0.5, 0): 7.56 mₑ at 4° from a, 14.2 at 12° from the normal to the ab plane and 60 at 16° from the normal to the ac plane, with a harmonic mean of 13.7. Their density-of-states mass, with all bands and valleys, is 9.35 mₑ. At the edge's own wavevector, the next band lies 0.29 eV higher. Among the states within 0.1 eV of the edge, that vertical distance falls to about 0.01 eV.", "Holes, whose edge lies at Γ: 7.57 mₑ at 5° from b, 14.2 at 21° from the normal to the bc plane and 120 at 2° from the normal to the ab plane, with a harmonic mean of 14.2. Their density-of-states mass, with all bands and valleys, is 8.72 mₑ. At the edge's own wavevector, the next band lies 0.15 eV lower. Among the states within 0.1 eV of the edge, that vertical distance falls to about 0.01 eV."], "on_the_method": {"known_error": "We have no test on crystals of molecules or on bands as narrow as its electrons' and holes', whose masses depend strongly on the functional, and whose real carriers often hop as small polarons."}}, "run_times": {"this_property": ["r²SCAN+rVV10 single point with band energies, 6 runs (74 atoms, 18 k-points): from 18 s (bands at 1 k-point) to 2.7 min (bands at 320 k-points) on 16 vCPUs, summing to 8.5 min.", "BoltzTraP2, band interpolation and Boltzmann transport (74 atoms, 7 bands, 386 irreducible k-points): 3 s on 4 vCPUs (Intel Xeon).", "Together these used 2.3 vCPU-hours."]}}